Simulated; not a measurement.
{"formula": "Na2Ba6Nb2O9(PO4)2", "space_group": "P-3m1", "property": "elastic stiffness", "method": {"name": "r²SCAN, from the stresses under strains of about 1% with the atoms relaxed, at 0 K", "program": "dft", "known_error": "In our tests of r²SCAN on semiconductors and insulators without moments, the bulk modulus was typically 6% from the measured one (167 crystals), and the shear modulus 4%, mostly too high (57)."}, "notes": ["The constants are the independent ones, in Voigt's notation, with x along a and y in the plane of a and b.", "The first three moduli are a polycrystal's, as Hill's means of Reuss's and Voigt's bounds, and they give the sound speeds and the Debye temperature. The hydrostatic bulk modulus is a single crystal's, in the limit of zero pressure. The minimum conductivity is Cahill's estimate of what vibrations alone would carry in the same solid fully disordered, at high temperature, and isn't the crystal's.", "An elastically stable crystal can still have unstable vibrations.", "The remaining notes are on the crystal's structure and ground state.", "In a wide-gap oxide of Ti, V, Nb, Ta, Mo or W, the gap in r²SCAN is typically 0 to 15% below the measured edge of absorption, by our tests."], "values": {"bulk_modulus_GPa": 89.2, "shear_modulus_GPa": 49.6, "young_modulus_GPa": 126, "poisson_ratio": 0.27, "elastically_stable": true, "elastic_constants_GPa": {"C11": 154, "C12": 58.2, "C13": 46.6, "C33": 194, "C44": 43.6, "C14": -2.5}, "density_g_per_cm3": 5.4, "hydrostatic_bulk_modulus_GPa": 89.0, "bulk_modulus_bounds_GPa": [89.0, 89.4], "shear_modulus_bounds_GPa": [48.8, 50.4], "universal_anisotropy_index": 0.17, "bulk_over_shear_modulus": 1.8, "young_moduli_along_x_y_z_GPa": [127, 127, 173], "linear_compressibilities_along_x_y_z_per_TPa": [3.99, 3.99, 3.24], "longitudinal_sound_speed_km_per_s": 5.37, "transverse_sound_speed_km_per_s": 3.03, "mean_sound_speed_km_per_s": 3.37, "debye_temperature_K": 409, "minimum_lattice_thermal_conductivity_W_per_m_K": 1.1}, "structure": {"cell": {"a": 5.821, "c": 14.571}, "sites": [["Na", "2c", 0, 0, 0.2537], ["Ba", "1a", 0, 0, 0], ["Ba", "1b", 0, 0, 0.5], ["Ba", "2d", "1/3", "2/3", 0.157], ["Ba", "2d", "1/3", "2/3", 0.681], ["Nb", "2d", "1/3", "2/3", 0.9122], ["P", "2d", "1/3", "2/3", 0.3951], ["O", "2d", "1/3", "2/3", 0.4999], ["O", "3e", 0.5, 0, 0], ["O", "6i", 0.1767, 0.8233, 0.8395], ["O", "6i", 0.1891, 0.8109, 0.3568]], "relaxed_in": "r²SCAN", "starting_structure": "a measured one from the Crystallography Open Database"}, "ground_state": {"method": "r²SCAN", "program": "dft", "energy_above_hull_meV_per_atom": 0, "magnetic_order": "none"}, "run_times": {"this_property": ["r²SCAN relaxation in a fixed cell for the elastic constants, 5 runs (29 atoms, 50 k-points): from 9 s (1 step) to 28 s (5 steps) on 16 vCPUs (AMD EPYC), summing to 1.8 min."]}}